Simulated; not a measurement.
{"formula": "HgBeTe2", "space_group": "Pmc2_1", "property": "electronic permittivity and Born charges", "method": {"name": "HSE06 perturbation theory, with the ions held, on the structure from r²SCAN+rVV10", "program": "dft", "known_error": "In our tests of HSE06 on 19 crystals without moments, the electronic permittivity was typically 2% from the measured one, and at worst 35% too low."}, "notes": ["The indices and the reflectance, at normal incidence, hold well below the gap and above the vibrations, and the polarisability is by Clausius and Mossotti's relation. A single permittivity is a mean over directions, and the single index and the reflectance follow from the mean electronic permittivity. The principal indices are listed lowest first, and the birefringence is their spread.", "Tensors have x along a and y in the plane of a and b, and a Born tensor is that of the atom at its site's listed position, with a row for each direction of the field. An element's sites are numbered in the structure's order.", "The structure's stability wasn't tested in HSE06.", "The values leave out spin–orbit coupling.", "The remaining notes are on the crystal's structure and ground state.", "Without spin–orbit coupling, a narrow gap in r²SCAN+rVV10 of a compound of Sb, Te, Hg or Tl can be too wide as well as too narrow.", "With spin–orbit coupling a gap in r²SCAN+rVV10 is usually too narrow, so it needn't be nearer the real one than the gap without."], "caution": "Some of these results are doubtful; see the notes after them.", "values": {"electronic_permittivity": 8.63, "refractive_index": 2.94, "principal_refractive_indices": [2.873, 2.968, 2.971], "birefringence": 0.098, "reflectance_below_the_gap": 0.242, "electronic_polarisability_Å3_per_formula_unit": 19.1, "electronic_permittivity_tensor": [[8.26, 0, 0], [0, 8.83, 0], [0, 0, 8.81]], "born_charges_e": [{"site": "Hg", "mean": 2.5, "tensor": [[2.36, 0, 0], [0, 2.54, -0.21], [0, 0.16, 2.59]]}, {"site": "Be", "mean": 1.52, "tensor": [[1.57, 0, 0], [0, 1.37, -0.17], [0, 0.2, 1.63]]}, {"site": "Te1", "mean": -1.89, "tensor": [[-1.92, 0, 0], [0, -1.86, -0.17], [0, 0, -1.88]]}, {"site": "Te2", "mean": -2.13, "tensor": [[-2.02, 0, 0], [0, -2.05, -0.01], [0, -0.16, -2.33]]}]}, "structure": {"cell": {"a": 4.214, "b": 7.481, "c": 7.079}, "sites": [["Hg", "2a", 0, 0.1721, 0], ["Be", "2b", 0.5, 0.343, 0.4889], ["Te", "2a", 0, 0.19, 0.3944], ["Te", "2b", 0.5, 0.3668, 0.8352]], "relaxed_in": "r²SCAN+rVV10", "starting_structure": "a calculated one from the Alexandria database"}, "ground_state": {"method": "r²SCAN+rVV10", "program": "dft", "energy_above_hull_meV_per_atom": 36, "magnetic_order": "none"}, "notes_on_the_results": {"notes": ["Where the gap without exact exchange is narrow or closed, as it is here, HSE06's electronic permittivity can be far off."]}, "run_times": {"this_property": ["HSE06 single point (8 atoms, 45 k-points): 28 s on 16 vCPUs (Intel Xeon).", "HSE06 DFPT permittivity and Born charges with their ground state (8 atoms, 45 k-points, 896-point k-mesh for the field's response in a reduced basis, 2,160-point k-mesh for the sum of the electric susceptibility, 12-point k-mesh for the exact exchange in that response): 18 min on 32 vCPUs (Intel Xeon).", "Together these used 9.8 vCPU-hours."]}}